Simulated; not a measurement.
{"material": "amorphous Hf₀.₇Sn₀.₃O₂ on Si", "family": "amorphous insulators on silicon, germanium and other cubic channels", "design": {"channel": "Si", "host": "Hf", "guest": "Sn", "share": 0.3, "nitrogen": 0}, "what": "one periodic stack of amorphous Hf₀.₇Sn₀.₃O₂ and Si(001), with two interfaces", "formula": "Hf26Sn11O90Si88", "method": "A stack is periodic, with two abrupt interfaces on Si(001), and has no native oxide, interlayer, hydrogen or fixed charge. The insulator has just enough extra anions to take the electrons of the faces' cut bonds. The insulator was melted and quenched between the faces by the learned potential PET-MAD, with every mass set to 25 u, under restraints that keep the channel whole, its back bonds free of anions, the anions apart and the film unpolarised. Then r²SCAN relaxed it for up to about eight steps at one k-point, with the channel's inner planes held, and lined up the two sides by the potentials at their atoms. The insulator's edges are medians over 6 cells of the glass alone, which PET-MAD quenched and r²SCAN relaxed. They are from PBE0 with 1/ε∞ of exact exchange, in one snapshot of PET-MAD's zero-point and 300 K vibrations. The channel's edges are HSE06's at r²SCAN's lattice, with the valence edge raised as spin–orbit coupling raises r²SCAN's. The code is our DFT code, but for the channel's lattice and spin–orbit shift and the glass's ε∞, which are VASP's.", "check_against_measurements": {"summary": "This method failed its check, against internal photoemission from one group on 12 channels and photoemission from seven groups on silicon. Between channels, a change in the insulator's conduction edge over the channel's valence edge was 0.68 eV off (root mean square), where 0.5 was allowed and predicting no change gives 0.70. A change of insulator was 0.69 eV off for electrons, against 0.64, and 0.87 for holes, against 0.92. Without silica, both were about twice as far off as predicting no change. Against internal photoemission, the conduction edges of insulators other than silica lay 0.5 eV too low on silicon, on average, and 0.5 eV too high on germanium. Barriers for holes were 0.7 eV too high on average, and Al₂O₃'s and HfO₂'s on silicon 0.9 to 2.3 eV too high. Nine of the alloy channels weren't compared, SiGe among them. The channel's gap, which the barrier for electrons subtracts, is unchecked, as are the density, the permittivity and the bonds.", "properties": {}}, "caveats": ["The potential feels no long-range field, and it sets where the ions near the interface end up, and so the interface's dipole. Melting eight pairs again in r²SCAN moved their mean barriers by up to 0.7 eV, and the standard errors leave that out.", "A stack has a gap if r²SCAN gives it over 0.3 eV at its one k-point. The others are averaged in, and the mean is unsound if they are the majority.", "By our own rule, a cell is partly crystallised if its cations' strongest Bragg peak is over half a perfect crystal's. Glassy ones have 0.15 to 0.4 of it, and some lie between.", "The hybrid's gaps of these glasses can miss those of real films by about 2 eV either way. Silica's is 9.9 eV against a measured 8.9 (Afanas'ev and Stesmans, 2000)."], "against_photoemission": "This very pair wasn't compared. In the check's HfO₂ on Si, the insulator's conduction edge over the channel's valence edge is 0.65 eV below the median of 3 series of measurements (whose values span 0.1 eV), and the barrier for holes is 1.12 eV above the median of 6 series of measurements (whose values span 0.6 eV). In the check's Hf₀.₇Si₀.₃O₂ on Si, the insulator's conduction edge over the channel's valence edge is 0.37 eV below the median of 2 series of measurements (whose values span 0.5 eV), and the barrier for holes is 1.20 eV above the median of 2 series of measurements (whose values span 0.6 eV). In the check's Hf₀.₉Si₀.₁O₂ on Si, the insulator's conduction edge over the channel's valence edge is 0.25 eV below one group's measured value, and the barrier for holes is 0.63 eV above one group's measured value. This design may miss by another amount.", "this_stack": {"electron_barrier_ev": 0.712, "hole_barrier_ev": 3.14, "r2scan_gap_at_one_k_point_ev": 0.323}, "mean_of_all_stacks": {"electron_barrier_ev": 1.058, "hole_barrier_ev": 2.794, "percent_with_a_gap": 60.0}, "partly_crystallised": false, "strongest_bragg_peak_of_the_cations": 0.287, "mean_atom_of_the_channel_faces": {"bonds_to_insulator_anions": 2.312, "bonds_to_insulator_cations": 0.062, "bonds_along_the_face": 0.0, "share_with_under_four_bonds": 0.0}, "largest_force_left_ev_angstrom": 0.212, "quench_ps": 14.1, "structure_from_learned_potential": {"lattice_angstrom": [[10.88, 0.0, 0.0], [0.0, 10.88, 0.0], [0.0, 0.0, 30.313]], "sites_fractional": [["Si", 0.0048, 0.064, 0.4686], ["Si", 0.2524, 0.2251, 0.4517], ["Si", 0.9955, 0.5601, 0.4502], ["Si", 0.2334, 0.7369, 0.4502], ["Si", 0.5211, 0.0136, 0.4522], ["Si", 0.7182, 0.2299, 0.446], ["Si", 0.5138, 0.5219, 0.4476], ["Si", 0.7253, 0.73, 0.4454], ["Si", 0.1389, 0.3604, 0.4059], ["Si", 0.3818, 0.1169, 0.4047], ["Si", 0.1347, 0.8741, 0.4027], ["Si", 0.3716, 0.6294, 0.4034], ["Si", 0.6159, 0.3747, 0.4024], ["Si", 0.8777, 0.1233, 0.4073], ["Si", 0.6222, 0.8774, 0.4043], ["Si", 0.8663, 0.6353, 0.3981], ["Si", 0.001, 0.2475, 0.3602], ["Si", 0.2523, 0.0022, 0.3589], ["Si", 0.0024, 0.7573, 0.3582], ["Si", 0.2495, 0.5001, 0.3598], ["Si", 0.4959, 0.2476, 0.3584], ["Si", 0.7532, 0.9992, 0.3605], ["Si", 0.4987, 0.7524, 0.359], ["Si", 0.7473, 0.4957, 0.3582], ["Si", 0.125, 0.125, 0.314], ["Si", 0.375, 0.375, 0.314], ["Si", 0.125, 0.625, 0.314], ["Si", 0.375, 0.875, 0.314], ["Si", 0.625, 0.125, 0.314], ["Si", 0.875, 0.375, 0.314], ["Si", 0.625, 0.625, 0.314], ["Si", 0.875, 0.875, 0.314], ["Si", 0.0, 0.0, 0.2692], ["Si", 0.25, 0.25, 0.2692], ["Si", 0.0, 0.5, 0.2692], ["Si", 0.25, 0.75, 0.2692], ["Si", 0.5, 0.0, 0.2692], ["Si", 0.75, 0.25, 0.2692], ["Si", 0.5, 0.5, 0.2692], ["Si", 0.75, 0.75, 0.2692], ["Si", 0.125, 0.375, 0.2243], ["Si", 0.375, 0.125, 0.2243], ["Si", 0.125, 0.875, 0.2243], ["Si", 0.375, 0.625, 0.2243], ["Si", 0.625, 0.375, 0.2243], ["Si", 0.875, 0.125, 0.2243], ["Si", 0.625, 0.875, 0.2243], ["Si", 0.875, 0.625, 0.2243], ["Si", 0.0, 0.25, 0.1795], ["Si", 0.25, 0.0, 0.1795], ["Si", 0.0, 0.75, 0.1795], ["Si", 0.25, 0.5, 0.1795], ["Si", 0.5, 0.25, 0.1795], ["Si", 0.75, 0.0, 0.1795], ["Si", 0.5, 0.75, 0.1795], ["Si", 0.75, 0.5, 0.1795], ["Si", 0.125, 0.125, 0.1346], ["Si", 0.375, 0.375, 0.1346], ["Si", 0.125, 0.625, 0.1346], ["Si", 0.375, 0.875, 0.1346], ["Si", 0.625, 0.125, 0.1346], ["Si", 0.875, 0.375, 0.1346], ["Si", 0.625, 0.625, 0.1346], ["Si", 0.875, 0.875, 0.1346], ["Si", 0.9961, 0.9959, 0.0866], ["Si", 0.2561, 0.2465, 0.0863], ["Si", 0.9992, 0.5019, 0.0874], ["Si", 0.2457, 0.7525, 0.0864], ["Si", 0.4986, 0.0003, 0.0868], ["Si", 0.7534, 0.2446, 0.0886], ["Si", 0.4973, 0.5043, 0.0921], ["Si", 0.7532, 0.7501, 0.0905], ["Si", 0.1206, 0.3687, 0.0418], ["Si", 0.3762, 0.118, 0.0361], ["Si", 0.113, 0.8692, 0.0394], ["Si", 0.3837, 0.6295, 0.0439], ["Si", 0.6233, 0.3777, 0.0508], ["Si", 0.8572, 0.1065, 0.0391], ["Si", 0.6382, 0.8798, 0.0464], ["Si", 0.8791, 0.6368, 0.0424], ["Si", 0.0114, 0.2185, 0.0016], ["Si", 0.2152, 0.0097, 0.9899], ["Si", 0.9608, 0.7707, 0.9775], ["Si", 0.3219, 0.4938, 0.9871], ["Si", 0.506, 0.2693, 0.9996], ["Si", 0.7941, 0.0133, 0.9666], ["Si", 0.5333, 0.7394, 0.0023], ["Si", 0.7226, 0.5216, 0.0064], ["Hf", 0.0126, 0.0609, 0.8301], ["Hf", 0.5686, 0.8538, 0.7542], ["O", 0.9003, 0.7038, 0.7689], ["O", 0.6749, 0.7469, 0.7985], ["O", 0.3627, 0.0549, 0.7673], ["O", 0.927, 0.848, 0.5722], ["O", 0.3456, 0.495, 0.6744], ["O", 0.2682, 0.5717, 0.7744], ["O", 0.4855, 0.7839, 0.9532], ["O", 0.3505, 0.7642, 0.6949], ["Hf", 0.6617, 0.11, 0.8333], ["Hf", 0.8378, 0.8139, 0.8311], ["O", 0.9894, 0.4331, 0.6463], ["Sn", 0.0706, 0.3754, 0.9115], ["O", 0.9818, 0.9036, 0.8693], ["O", 0.179, 0.6847, 0.6369], ["Sn", 0.757, 0.2865, 0.9306], ["O", 0.4083, 0.3716, 0.9801], ["O", 0.4929, 0.0388, 0.8623], ["O", 0.5744, 0.4079, 0.5663], ["O", 0.1252, 0.1203, 0.7831], ["Hf", 0.284, 0.8955, 0.729], ["O", 0.3039, 0.2711, 0.8263], ["O", 0.6607, 0.96, 0.9518], ["O", 0.9029, 0.7403, 0.672], ["O", 0.4805, 0.9542, 0.7059], ["O", 0.746, 0.4568, 0.8079], ["Sn", 0.4379, 0.8055, 0.5345], ["O", 0.1188, 0.9375, 0.6942], ["O", 0.4384, 0.2927, 0.7103], ["O", 0.1155, 0.6457, 0.4552], ["Hf", 0.3586, 0.668, 0.6383], ["O", 0.9256, 0.9351, 0.788], ["O", 0.0439, 0.2455, 0.8528], ["O", 0.0414, 0.5508, 0.7182], ["O", 0.8879, 0.6556, 0.8558], ["O", 0.8641, 0.6801, 0.9518], ["Hf", 0.7164, 0.7462, 0.6498], ["O", 0.1174, 0.1252, 0.9811], ["O", 0.0797, 0.753, 0.9449], ["O", 0.9388, 0.1194, 0.5137], ["Sn", 0.1394, 0.0516, 0.6433], ["O", 0.2034, 0.4814, 0.5257], ["O", 0.1795, 0.9965, 0.5828], ["O", 0.7781, 0.4949, 0.7117], ["O", 0.3915, 0.8292, 0.6], ["Sn", 0.0169, 0.9926, 0.5538], ["O", 0.1339, 0.1356, 0.4597], ["O", 0.0403, 0.9279, 0.4877], ["Hf", 0.7729, 0.0774, 0.656], ["O", 0.7691, 0.4539, 0.9603], ["O", 0.6028, 0.2292, 0.9612], ["O", 0.2239, 0.3505, 0.7339], ["Hf", 0.0375, 0.4508, 0.5436], ["O", 0.8212, 0.1143, 0.9273], ["O", 0.5545, 0.2387, 0.7954], ["O", 0.3208, 0.2681, 0.4958], ["O", 0.6252, 0.6214, 0.456], ["Sn", 0.7201, 0.5985, 0.7604], ["Hf", 0.7895, 0.5888, 0.9048], ["Hf", 0.8754, 0.7011, 0.5444], ["O", 0.0525, 0.4638, 0.8136], ["O", 0.3401, 0.3079, 0.6021], ["Hf", 0.145, 0.849, 0.8957], ["O", 0.3112, 0.0949, 0.6672], ["O", 0.0404, 0.4194, 0.443], ["O", 0.0781, 0.2891, 0.5676], ["Hf", 0.3791, 0.4607, 0.7359], ["O", 0.9624, 0.0705, 0.617], ["O", 0.139, 0.7919, 0.7564], ["Sn", 0.5669, 0.596, 0.5696], ["O", 0.4312, 0.5339, 0.8499], ["O", 0.432, 0.7695, 0.8733], ["O", 0.0036, 0.6, 0.5811], ["O", 0.1161, 0.2329, 0.6553], ["O", 0.9319, 0.5568, 0.4992], ["O", 0.6244, 0.1387, 0.6834], ["Hf", 0.921, 0.3887, 0.7074], ["Hf", 0.1501, 0.3009, 0.7906], ["O", 0.9557, 0.2926, 0.9582], ["O", 0.9592, 0.3067, 0.764], ["Sn", 0.5143, 0.1388, 0.7356], ["Hf", 0.9516, 0.2677, 0.6131], ["Hf", 0.0783, 0.6193, 0.7775], ["O", 0.1933, 0.0025, 0.854], ["O", 0.7134, 0.94, 0.8569], ["Hf", 0.2935, 0.2908, 0.6626], ["O", 0.6135, 0.6148, 0.9826], ["O", 0.6595, 0.7337, 0.7143], ["Hf", 0.3537, 0.399, 0.5432], ["O", 0.7551, 0.3066, 0.4899], ["O", 0.1821, 0.4449, 0.9978], ["O", 0.4723, 0.9581, 0.4982], ["O", 0.9009, 0.9083, 0.9671], ["O", 0.6224, 0.1222, 0.4624], ["O", 0.661, 0.2699, 0.8698], ["O", 0.8621, 0.2416, 0.6746], ["Hf", 0.5729, 0.8894, 0.9015], ["O", 0.7493, 0.657, 0.5881], ["O", 0.8629, 0.3936, 0.5711], ["O", 0.785, 0.7686, 0.492], ["Sn", 0.892, 0.3445, 0.8252], ["Hf", 0.965, 0.8592, 0.7271], ["O", 0.8746, 0.4054, 0.8883], ["Hf", 0.5733, 0.4102, 0.8319], ["Sn", 0.4725, 0.0051, 0.631], ["O", 0.6234, 0.4929, 0.8912], ["Hf", 0.3354, 0.0943, 0.8304], ["O", 0.5405, 0.5113, 0.7691], ["O", 0.8405, 0.1588, 0.8233], ["O", 0.3401, 0.564, 0.9403], ["Sn", 0.7163, 0.3034, 0.5528], ["O", 0.6618, 0.7257, 0.8949], ["O", 0.3839, 0.5625, 0.5813], ["Hf", 0.0251, 0.6151, 0.6492], ["O", 0.7679, 0.1772, 0.595], ["O", 0.4039, 0.8113, 0.7795], ["O", 0.687, 0.914, 0.634], ["O", 0.1818, 0.7201, 0.8466], ["Hf", 0.345, 0.6822, 0.8231], ["O", 0.5583, 0.6548, 0.6351], ["O", 0.4618, 0.4838, 0.4948], ["O", 0.6277, 0.0186, 0.7736], ["Hf", 0.4929, 0.6197, 0.9102], ["O", 0.2415, 0.9505, 0.9414], ["O", 0.8531, 0.9756, 0.7013], ["O", 0.2905, 0.7724, 0.4971]]}, "structure_after_r2scan": {"lattice_angstrom": [[10.88, 0.0, 0.0], [0.0, 10.88, 0.0], [0.0, 0.0, 30.313]], "sites_fractional": [["Si", 0.0058, 0.0673, 0.4718], ["Si", 0.2562, 0.2244, 0.4524], ["Si", 0.9891, 0.5602, 0.4509], ["Si", 0.2229, 0.7404, 0.4544], ["Si", 0.5207, 0.0194, 0.4526], ["Si", 0.7221, 0.2296, 0.4467], ["Si", 0.5198, 0.5248, 0.4487], ["Si", 0.732, 0.7329, 0.4477], ["Si", 0.1414, 0.3625, 0.4089], ["Si", 0.3824, 0.1179, 0.4044], ["Si", 0.1375, 0.871, 0.4019], ["Si", 0.3684, 0.6324, 0.4061], ["Si", 0.618, 0.3756, 0.403], ["Si", 0.8823, 0.1228, 0.4076], ["Si", 0.6249, 0.8791, 0.4067], ["Si", 0.8667, 0.636, 0.3975], ["Si", 0.0039, 0.2511, 0.3614], ["Si", 0.2532, 0.003, 0.3589], ["Si", 0.0027, 0.7567, 0.3577], ["Si", 0.2486, 0.501, 0.3613], ["Si", 0.4972, 0.2488, 0.3584], ["Si", 0.7537, 0.9994, 0.3611], ["Si", 0.4991, 0.7535, 0.3607], ["Si", 0.7472, 0.4962, 0.358], ["Si", 0.125, 0.125, 0.314], ["Si", 0.375, 0.375, 0.314], ["Si", 0.125, 0.625, 0.314], ["Si", 0.375, 0.875, 0.314], ["Si", 0.625, 0.125, 0.314], ["Si", 0.875, 0.375, 0.314], ["Si", 0.625, 0.625, 0.314], ["Si", 0.875, 0.875, 0.314], ["Si", 0.0, 0.0, 0.2692], ["Si", 0.25, 0.25, 0.2692], ["Si", 0.0, 0.5, 0.2692], ["Si", 0.25, 0.75, 0.2692], ["Si", 0.5, 0.0, 0.2692], ["Si", 0.75, 0.25, 0.2692], ["Si", 0.5, 0.5, 0.2692], ["Si", 0.75, 0.75, 0.2692], ["Si", 0.125, 0.375, 0.2243], ["Si", 0.375, 0.125, 0.2243], ["Si", 0.125, 0.875, 0.2243], ["Si", 0.375, 0.625, 0.2243], ["Si", 0.625, 0.375, 0.2243], ["Si", 0.875, 0.125, 0.2243], ["Si", 0.625, 0.875, 0.2243], ["Si", 0.875, 0.625, 0.2243], ["Si", 0.0, 0.25, 0.1795], ["Si", 0.25, 0.0, 0.1795], ["Si", 0.0, 0.75, 0.1795], ["Si", 0.25, 0.5, 0.1795], ["Si", 0.5, 0.25, 0.1795], ["Si", 0.75, 0.0, 0.1795], ["Si", 0.5, 0.75, 0.1795], ["Si", 0.75, 0.5, 0.1795], ["Si", 0.125, 0.125, 0.1346], ["Si", 0.375, 0.375, 0.1346], ["Si", 0.125, 0.625, 0.1346], ["Si", 0.375, 0.875, 0.1346], ["Si", 0.625, 0.125, 0.1346], ["Si", 0.875, 0.375, 0.1346], ["Si", 0.625, 0.625, 0.1346], ["Si", 0.875, 0.875, 0.1346], ["Si", 0.9976, 0.9948, 0.0875], ["Si", 0.2564, 0.2452, 0.0868], ["Si", 0.9987, 0.5009, 0.0888], ["Si", 0.244, 0.7542, 0.0874], ["Si", 0.4969, 0.0031, 0.0879], ["Si", 0.7535, 0.2445, 0.09], ["Si", 0.4977, 0.504, 0.0929], ["Si", 0.7593, 0.7469, 0.0905], ["Si", 0.1175, 0.3665, 0.0445], ["Si", 0.3754, 0.1161, 0.0367], ["Si", 0.1104, 0.8655, 0.0398], ["Si", 0.3805, 0.6293, 0.0467], ["Si", 0.6229, 0.375, 0.0527], ["Si", 0.8543, 0.1046, 0.0417], ["Si", 0.629, 0.8717, 0.0499], ["Si", 0.8805, 0.6304, 0.0422], ["Si", 0.0104, 0.2155, 0.0035], ["Si", 0.2153, 0.0068, 0.9941], ["Si", 0.9617, 0.7656, 0.9821], ["Si", 0.3211, 0.4911, 0.9906], ["Si", 0.5058, 0.2668, 0.0031], ["Si", 0.7896, 0.0076, 0.9702], ["Si", 0.5296, 0.7328, 0.0039], ["Si", 0.7226, 0.5157, 0.0084], ["Hf", 0.0263, 0.0598, 0.833], ["Hf", 0.5801, 0.8476, 0.7557], ["O", 0.9111, 0.7044, 0.7738], ["O", 0.6849, 0.7425, 0.8025], ["O", 0.3777, 0.0466, 0.7672], ["O", 0.9421, 0.8237, 0.5707], ["O", 0.3577, 0.4832, 0.6731], ["O", 0.2746, 0.5568, 0.7799], ["O", 0.4823, 0.7787, 0.9557], ["O", 0.3637, 0.7337, 0.6977], ["Hf", 0.6667, 0.1032, 0.8357], ["Hf", 0.8503, 0.8157, 0.8323], ["O", 0.9976, 0.4396, 0.6483], ["Sn", 0.0713, 0.3733, 0.9123], ["O", 0.988, 0.9092, 0.8739], ["O", 0.1866, 0.6642, 0.6353], ["Sn", 0.7558, 0.2829, 0.9319], ["O", 0.4032, 0.3665, 0.9856], ["O", 0.4952, 0.0332, 0.8633], ["O", 0.5783, 0.3761, 0.568], ["O", 0.1555, 0.1263, 0.7914], ["Hf", 0.3021, 0.8758, 0.7271], ["O", 0.3212, 0.2748, 0.8301], ["O", 0.6559, 0.9518, 0.9571], ["O", 0.9271, 0.7366, 0.6796], ["O", 0.4915, 0.9364, 0.7058], ["O", 0.7506, 0.4517, 0.8128], ["Sn", 0.4419, 0.8077, 0.5312], ["O", 0.1411, 0.9322, 0.6938], ["O", 0.452, 0.2891, 0.7121], ["O", 0.1052, 0.6493, 0.4608], ["Hf", 0.3688, 0.6602, 0.6353], ["O", 0.9466, 0.9346, 0.791], ["O", 0.0505, 0.2433, 0.8575], ["O", 0.0515, 0.5303, 0.7296], ["O", 0.8944, 0.6608, 0.8604], ["O", 0.8637, 0.6759, 0.9543], ["Hf", 0.731, 0.739, 0.6543], ["O", 0.1175, 0.1223, 0.9851], ["O", 0.0775, 0.7529, 0.9473], ["O", 0.9393, 0.1117, 0.5183], ["Sn", 0.1552, 0.0491, 0.6422], ["O", 0.2212, 0.4736, 0.5256], ["O", 0.1863, 0.9837, 0.5826], ["O", 0.7902, 0.4831, 0.7189], ["O", 0.3993, 0.8295, 0.6056], ["Sn", 0.0224, 0.9762, 0.5546], ["O", 0.1331, 0.1452, 0.4656], ["O", 0.0438, 0.929, 0.4873], ["Hf", 0.7913, 0.0748, 0.659], ["O", 0.7694, 0.4493, 0.9625], ["O", 0.6029, 0.2295, 0.9646], ["O", 0.2397, 0.3436, 0.7368], ["Hf", 0.0517, 0.4325, 0.5325], ["O", 0.8163, 0.1093, 0.9316], ["O", 0.5653, 0.2319, 0.7971], ["O", 0.335, 0.2647, 0.4947], ["O", 0.6304, 0.6242, 0.4554], ["Sn", 0.7288, 0.5923, 0.7648], ["Hf", 0.7917, 0.5861, 0.9066], ["Hf", 0.8698, 0.6757, 0.5463], ["O", 0.0572, 0.4613, 0.8212], ["O", 0.3488, 0.3028, 0.6015], ["Hf", 0.1498, 0.8464, 0.8988], ["O", 0.3295, 0.0895, 0.6644], ["O", 0.0498, 0.42, 0.4501], ["O", 0.0911, 0.2876, 0.5675], ["Hf", 0.3875, 0.4595, 0.7353], ["O", 0.9775, 0.0662, 0.6178], ["O", 0.1563, 0.7849, 0.7586], ["Sn", 0.5948, 0.575, 0.5662], ["O", 0.4347, 0.5316, 0.8527], ["O", 0.4345, 0.7665, 0.8757], ["O", 0.0269, 0.5864, 0.5691], ["O", 0.1318, 0.2312, 0.6557], ["O", 0.9151, 0.5462, 0.4972], ["O", 0.6446, 0.1309, 0.6895], ["Hf", 0.9386, 0.3877, 0.7104], ["Hf", 0.1659, 0.3111, 0.7946], ["O", 0.9558, 0.2874, 0.96], ["O", 0.976, 0.2983, 0.7679], ["Sn", 0.5252, 0.1341, 0.7373], ["Hf", 0.9649, 0.2706, 0.6138], ["Hf", 0.0837, 0.6161, 0.7829], ["O", 0.2028, 0.9995, 0.8587], ["O", 0.7182, 0.9331, 0.8607], ["Hf", 0.3098, 0.2868, 0.662], ["O", 0.6118, 0.6092, 0.987], ["O", 0.6731, 0.7232, 0.7185], ["Hf", 0.3713, 0.3904, 0.5431], ["O", 0.77, 0.3012, 0.4902], ["O", 0.1807, 0.4458, 0.0025], ["O", 0.4628, 0.9726, 0.4981], ["O", 0.8944, 0.9024, 0.9736], ["O", 0.6244, 0.1261, 0.464], ["O", 0.6587, 0.2626, 0.8732], ["O", 0.8829, 0.2391, 0.6762], ["Hf", 0.573, 0.8846, 0.9031], ["O", 0.8261, 0.6401, 0.6102], ["O", 0.8756, 0.3892, 0.5699], ["O", 0.7882, 0.7669, 0.4954], ["Sn", 0.8997, 0.3397, 0.8268], ["Hf", 0.9865, 0.8551, 0.7271], ["O", 0.8753, 0.3993, 0.8902], ["Hf", 0.5737, 0.4032, 0.8343], ["Sn", 0.4883, 0.9908, 0.6292], ["O", 0.625, 0.4862, 0.8938], ["Hf", 0.3366, 0.094, 0.829], ["O", 0.5465, 0.5071, 0.7726], ["O", 0.8468, 0.1556, 0.8281], ["O", 0.342, 0.5583, 0.9438], ["Sn", 0.7298, 0.2922, 0.553], ["O", 0.6592, 0.718, 0.9003], ["O", 0.4105, 0.5578, 0.5798], ["Hf", 0.0163, 0.6182, 0.6353], ["O", 0.7832, 0.1761, 0.5983], ["O", 0.4165, 0.8025, 0.7811], ["O", 0.7071, 0.9098, 0.638], ["O", 0.1882, 0.7178, 0.8497], ["Hf", 0.3498, 0.6786, 0.8246], ["O", 0.5792, 0.6559, 0.6332], ["O", 0.481, 0.4838, 0.4973], ["O", 0.6387, 0.0108, 0.7763], ["Hf", 0.4936, 0.6134, 0.9117], ["O", 0.2434, 0.9471, 0.946], ["O", 0.879, 0.9803, 0.7046], ["O", 0.2773, 0.7848, 0.5002]]}, "definitions": "The barrier for holes is the channel's valence edge less the insulator's, and that for electrons is the insulator's conduction edge less the channel's. By our own rule, the glass's valence edge passes over one filled level for every 20 anions, which in oxides usually puts it 0.2 to 0.7 eV under the highest, and with nitrogen can put it further. Its conduction edge passes over up to as many empty levels that are spread over fewer than ten atoms.", "run_times": ["r²SCAN and HSE06 on the channel's crystal in our DFT code (8 atoms): 26 s on 16 vCPUs (Intel Xeon).", "melt, quench and vibrations of the glass with PET-MAD, 6 runs (102 atoms): 1,607 to 2,035 s each on 4 vCPUs (AMD EPYC).", "r²SCAN relaxation of the glass in our DFT code, 6 runs (102 atoms): 215 to 489 s each on 16 vCPUs (AMD EPYC, Intel Xeon).", "levels of the glass in our DFT code, once with HSE06 and twice with dielectric-dependent PBE0, 6 runs (102 atoms): 404 to 1,233 s each on 16 vCPUs (AMD EPYC, Intel Xeon).", "melt and quench of the insulator on the channel with PET-MAD, 10 runs (215 atoms): 944 to 1,228 s each on 16 vCPUs (AMD EPYC).", "r²SCAN relaxation of the stack in our DFT code, 10 runs (215 atoms): 162 to 614 s each on 16 vCPUs (AMD EPYC, Intel Xeon)."]}